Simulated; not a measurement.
{"step": "Ir(acac)2* → Ir(acac)* + acac*", "abbreviations": {"acac": "acetylacetonate, C5H7O2"}, "face": "Ir(211)", "about": "Part of a network of reactions for the thermal atomic layer deposition of Ir on itself. The slab was cut from the crystal at rev-vdW-DF2's lattice (a = 3.859 Å), and is 8.5 Å thick, with its lowest 50% of atoms held. It has (111) terraces three atoms wide, between (100) steps. In rev-vdW-DF2's tests of this slab with Cl, CO and an adatom, a finer k-mesh than the energies' moved an energy of adsorption by up to 0.008 eV (0.4%), a wider cell (where the site was the same) by 0.009 eV (0.5%), and more held layers by 0.02 eV (1.2%), where the percentages are of those energies' mean size.", "method": "Plane-wave PAW DFT in our DFT code. rev-vdW-DF2 made the structures and vibrations, from starts that learned potentials proposed, and r²SCAN+rVV10, optB88-vdW and RPBE are single points on those structures. optB88-vdW is close kin to rev-vdW-DF2, so their agreement shows little, and RPBE has no dispersion, so it binds large fragments too weakly. A star marks what is adsorbed. Each fragment is alone in its cell on a clean face, where a film that grows is crowded and rough. Energies are electronic, with no zero-point energy unless they say so. The slab is Ir120, with its lowest 60 atoms held, in a cell of 1.82 nm² by 27.5 Å, with a dipole correction. Its k-mesh is 2×2 shifted for structures and 2×2 shifted for energies, which are extrapolated from a Gaussian smearing of 0.2 eV. Each energy had a search for lower electronic states. rev-vdW-DF2's also tested for a magnet, and the other methods have spin only where it found one. Wavenumbers are with the slab held still, so by the reduced mass the stretch of a bond to one of its atoms is too low, by up to about half where that atom is much the lighter. Reactants and products are each at their lowest found, and apart, from runs that aren't among those timed here. Atoms count as bonded within 1.22 times the sum of their covalent radii plus 0.1 Å, and hollows of different stacking aren't told apart.", "search": "The learned potential PET-MAD began 32 scans, and refined the lowest, which it also tried at 24 other places. Another learned potential climbed from 32 copies of the lowest tops. A second search began from a low pose of Ir(acac)2* that DFT had relaxed. DFT tried 5 of the lowest paths, and a lower one may exist. Moves between sites and conformers are taken to be faster than the step. One calculator jumped between all these structures, which is the likely cause of any warning on its trajectory's energy.", "known_errors": ["Against 15 barriers of small molecules on Ru, Rh, Ir and NiAl, derived from measurements (three are those of functionals that match molecular beams, one of them RPBE), the mean absolute error was 0.41 eV (46% of the mean size) in rev-vdW-DF2, 0.50 (55%) in r²SCAN+rVV10, 0.35 (39%) in optB88-vdW and 0.16 (18%) in RPBE. On average rev-vdW-DF2 put the 7 from the gas 0.56 eV (77%) too low, the 5 splittings on the surface 0.29 eV (31%) too low and the 3 recombinations 0.28 eV (22%) too high. In rev-vdW-DF2, 29 differences between them of over 0.2 eV (0.87 on average) were 58% off, and 86% had the right sign. So rev-vdW-DF2 missed our pass mark (0.2 eV and 25%, with differences under 50% off and 85% right in sign). RPBE met it. Trends between faces are barely tested. No measured case had a halogen, a precursor or a large ligand, or was on Mo or a silicide.", "In all 26 whole reactions that were checked against tabulated enthalpies (of metal halides, carbonyls and RuO₄), all four methods put the way from the gaseous precursor to the film too far uphill, by a mean 1.6 to 1.9 eV a molecule (47% to 57% of the mean size). Their spread doesn't show this error, and how it's shared among the steps is unknown.", "A random 162 steps were searched again on PET-MAD alone, about three times as hard and from another seed. In rev-vdW-DF2 its top was over 0.1 eV lower (about 14% of a typical barrier) in 24, and that much higher in 11. Only 10 of the lower ones were converged saddles that lead to the products, and those were at most 0.5 eV lower.", "As a test of the program alone, VASP made r²SCAN+rVV10 single points on the same structures for 1099 steps of smaller fragments without spin. Its barriers differed from our DFT code's by a mean 0.004 eV (0.6% of their mean size), and by at most 0.03."], "outcome": "The top is a saddle that was converged on DFT's forces, with a negative curvature along its mode. DFT relaxations from its two sides gave the structures before and after it. Those could stop at 0.05 eV/Å, so either may be a shelf and no true minimum. The saddle's mode hardly changes the reacting Ir–O distance, so it's mainly another motion, such as a turn, a slide or an approach to the slab.", "top_above_the_reactants_eV": {"rev-vdW-DF2": 0.56, "r²SCAN+rVV10": 0.6, "optB88-vdW": 0.45, "RPBE": 0.57, "range": "0.15 eV, 28% of their mean size (0.15 eV without RPBE)"}, "reaction_energy_eV": {"rev-vdW-DF2": -0.45, "r²SCAN+rVV10": -0.45, "optB88-vdW": -0.4, "RPBE": -0.79, "range": "0.39 eV, 75% of their mean size (0.05 eV without RPBE)", "signs": "agree"}, "rates": {"about": "By transition-state theory, at kT/h over the highest in free energy of the top and the two sides, with no tunnelling, diffusion or count of equivalent paths. Where two fragments meet, a constant is per site, and is to be multiplied by both coverages. The adsorbate's atoms vibrate harmonically on a rigid slab, with imaginary modes and those under 50 cm⁻¹ raised to that, which understates the entropy of what is loosely bound.", "°C": [200, 300, 400], "forward": {"rev-vdW-DF2_zero_point_change_to_the_top_eV": -0.02, "rev-vdW-DF2_prefactor_over_the_top_at_300_°C_per_s": "9.4e+12", "log10_rate_constant_per_s": {"rev-vdW-DF2": [7.2, 8.3, 9.0], "r²SCAN+rVV10": [6.7, 7.8, 8.6], "optB88-vdW": [8.3, 9.2, 9.8], "RPBE": [7.0, 8.1, 8.8], "range": [1.6, 1.4, 1.2], "range_without_RPBE": [1.6, 1.4, 1.2]}}, "backward": {"rev-vdW-DF2_zero_point_change_to_the_top_eV": -0.02, "rev-vdW-DF2_prefactor_over_the_top_at_300_°C_per_s": "5.1e+12", "log10_rate_constant_per_s": {"rev-vdW-DF2": [2.2, 4.1, 5.4], "r²SCAN+rVV10": [1.7, 3.7, 5.0], "optB88-vdW": [3.8, 5.4, 6.5], "RPBE": [-1.7, 0.9, 2.7], "range": [5.5, 4.5, 3.8], "range_without_RPBE": [2.1, 1.7, 1.5]}}}, "in_rev-vdW-DF2": {"apart": {"Ir(acac)2*": "Ir to 5 Ir; C to 1 Ir (×4); O to 1 Ir (×2)", "Ir(acac)*": "Ir to 5 Ir; C to 1 Ir (×2); O to 1 Ir", "acac*": "C to 1 Ir (×2); O to 1 Ir (×2)"}, "along_the_path": {"before": {"eV_against_the_top_on_the_structures_mesh": -0.39, "parting_Ir1–O7_Å": 2.21, "bonded": "Ir to 5 Ir; C to 1 Ir (×4); O to 1 Ir (×2)"}, "top": {"eV_against_the_top_on_the_structures_mesh": 0.0, "parting_Ir1–O7_Å": 3.47, "bonded": "Ir to 5 Ir; C to 1 Ir (×4); O to 1 Ir (×2)"}, "after": {"eV_against_the_top_on_the_structures_mesh": -0.21, "parting_Ir1–O7_Å": 3.93, "bonded": "Ir to 5 Ir; O to 1 Ir (×3); C to 1 Ir (×4)"}}, "at_the_top": {"bonds_to_the_slab_Å": {"Ir1–Ir(s)": [2.56, 2.57, 2.6, 2.64, 2.81], "C8–Ir(s)": [2.16], "C10–Ir(s)": [2.23], "O15–Ir(s)": [2.01], "C22–Ir(s)": [2.18], "C24–Ir(s)": [2.29], "O29–Ir(s)": [2.06]}, "own_bonds_Å": {"C2–C6": 1.51, "C6–O7": 1.24, "C6–C8": 1.48, "C8–C10": 1.46, "C10–C11": 1.5, "C10–O15": 1.35, "C16–C20": 1.5, "Ir1–O21": 2.07, "C20–O21": 1.27, "C20–C22": 1.46, "C22–C24": 1.46, "C24–C25": 1.51, "C24–O29": 1.33}, "bader_charge_e": -0.77, "bader_charges_e": {"Ir1": 0.23, "C2": -0.02, "C6": 0.94, "O7": -1.1, "C8": -0.14, "C10": 0.54, "C11": 0.03, "O15": -0.97, "C16": -0.0, "C20": 0.83, "O21": -1.09, "C22": -0.12, "C24": 0.6, "C25": 0.03, "O29": -1.01}, "work_function_eV": {"clean": 5.53, "with_it": 4.7}, "d_band_centre_of_the_bonded_atoms_when_clean_eV": -2.04, "largest_move_of_a_slab_atom_Å": 0.13, "wavenumbers_cm-1": "58i 70 74 83 88 93 95 108 110 113 124 127 141 150 167 174 208 213 238 241 249 273 297 303 310 364 379 407 416 470 474 546 554 588 596 611 619 815 819 856 868 893 901 940 961 976 983 986 987 993 1001 1127 1146 1171 1181 1232 1247 1318 1328 1339 1347 1359 1368 1398 1401 1405 1408 1409 1415 1417 1435 1470 1601 2915 2918 2925 2926 2980 2984 2984 3004 3026 3036 3041 3043 3044 3055", "structure_Å": "Ir1 0.00 0.00 0.79; C2 2.30 -0.85 3.35; H3 2.81 -1.26 4.23; H4 2.08 -1.70 2.68; H5 1.37 -0.35 3.65; C6 3.20 0.12 2.61; O7 2.82 1.27 2.37; C8 4.52 -0.40 2.21; H9 4.80 -1.34 2.68; C10 5.64 0.48 1.88; C11 7.03 0.10 2.32; H12 7.20 0.51 3.33; H13 7.16 -0.99 2.33; H14 7.78 0.54 1.65; O15 5.44 1.80 1.71; C16 0.52 3.78 2.69; H17 0.37 3.95 3.77; H18 1.53 3.37 2.53; H19 0.40 4.75 2.18; C20 -0.52 2.80 2.21; O21 -0.16 1.60 2.10; C22 -1.87 3.33 2.05; H23 -1.97 4.33 2.48; C24 -3.08 2.51 2.14; C25 -4.26 2.99 2.93; H26 -5.20 2.69 2.45; H27 -4.26 4.09 3.03; H28 -4.23 2.54 3.94; O29 -3.00 1.19 1.97; Ir(s) -0.05 1.30 -1.41; Ir(s) 0.53 -1.43 -1.27; Ir(s) 2.35 0.39 -0.69; Ir(s) -2.37 0.78 0.05; Ir(s) -1.71 -1.86 0.04; Ir(s) 4.83 -0.54 0.07; Ir(s) 4.29 2.17 0.10; Ir(s) -2.81 3.49 0.09"}}, "notes": ["Whatever has over nine atoms other than H is in a wider cell than the rest. Each energy is taken against its own cell's clean slab."], "run_times": ["a search for a fragment's poses with the learned potential PET-MAD (149 atoms): 2,235 s on 16 vCPUs (Intel Xeon).", "a search for a step's saddles with the learned potential PET-MAD, 2 runs (149 atoms): 2,590 to 3,383 s each on 16 vCPUs (AMD EPYC).", "rev-vdW-DF2 search for a saddle and its ends in our DFT code, with the learned potential PET-MAD choosing the steps, 3 runs (149 atoms): 1,854 to 5,050 s each on 16 vCPUs (AMD EPYC).", "rev-vdW-DF2 relaxation of a slab in our DFT code (120 atoms): 117 s on 16 vCPUs (AMD EPYC).", "rev-vdW-DF2 single point on a slab in our DFT code, with a search for lower electronic states, 3 runs (120 to 149 atoms): 104 to 1,051 s each on 16 vCPUs (AMD EPYC, Intel Xeon).", "r²SCAN+rVV10 single point on a slab in our DFT code, with a search for lower electronic states, 2 runs (120 to 149 atoms): 311 to 776 s each on 16 vCPUs (AMD EPYC, Intel Xeon).", "optB88-vdW single point on a slab in our DFT code, with a search for lower electronic states, 2 runs (120 to 149 atoms): 113 to 120 s each on 16 vCPUs (AMD EPYC).", "RPBE single point on a slab in our DFT code, with a search for lower electronic states, 2 runs (120 to 149 atoms): 76 to 123 s each on 16 vCPUs (AMD EPYC).", "searches for saddles and their ends with a learned potential, and not DFT (149 atoms): 39 s on one shared H100.", "rev-vdW-DF2 force constants of an adsorbate by finite differences in our DFT code, 5 runs (149 atoms): 1,597 to 3,326 s each on 16 vCPUs (AMD EPYC, Intel Xeon)."]}